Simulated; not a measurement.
{"formula": "K2Te", "space_group": "Fm-3m", "property": "an insulator's quasiparticle gap, as photoemission measures it", "method": {"name": "G₀W₀, starting from the crystal as relaxed in r²SCAN+rVV10", "program": "dft", "settings": {"start": "r²SCAN"}, "as_run": ["G₀W₀ from r²SCAN, by the DFT code, on the structure that r²SCAN+rVV10 relaxed in the DFT code, with the screening's full dependence on frequency and without spin–orbit coupling or phonons."], "by_quantity": ["band gap, least direct gap: G₀W₀ from r²SCAN"], "in_general": "One step of many-body perturbation theory corrects a starting functional's band edges for screened exchange and correlation. Excitons, phonons and spin–orbit coupling, which usually lower absorption edges, are left out. Started from r²SCAN it averaged 0.1 eV above 24 simple solids' measured gaps, and started from HSE06 0.3, scattering by 0.2. From r²SCAN, shallow filled d levels left gaps too narrow, by 1.4 eV in CuCl and 0.5 in ZnO, probably partly because our basis is incomplete. The DFT code calculates the quasiparticle levels. Our own scripts extrapolate them in plane waves and k-points, interpolate the corrections onto the crystal's denser bands, and for heavy atoms may estimate spin–orbit coupling from its effect in r²SCAN."}, "notes": ["G₀W₀ from r²SCAN, by the DFT code, on the structure that r²SCAN+rVV10 relaxed in the DFT code, with the screening's full dependence on frequency and without spin–orbit coupling or phonons."], "values": {"band_gap_by_G₀W₀_from_r²SCAN_in_eV": 4.03, "least_direct_gap_by_G₀W₀_from_r²SCAN_in_eV": 4.07, "excess_of_the_least_direct_gap_over_the_band_gap_by_G₀W₀_from_r²SCAN_in_eV": 0.04}, "structure": {"cell": {"a": 8.12}, "sites": [["K", "8c", 0.25, 0.25, 0.25], ["Te", "4a", 0, 0, 0]], "relaxed_in": "r²SCAN+rVV10", "starting_structure": "a measured one from the Crystallography Open Database"}, "notes_on_the_results": {"notes": ["Band gap by G₀W₀: 4.03 eV, indirect, from L to Γ. The least direct gap is 4.07 eV, at Γ. Other k-points, in another valley or along a flat band, lie so near an edge in energy that whether the gap is direct is too close to tell. Taken at face value, the valence band is about as high at a point near k = (0.5, 0.5, 0) as at L. Here k is in the reciprocal axes of the conventional cell.", "In r²SCAN without rVV10, G₀W₀'s two edge states lie 2.65 eV apart. With bare exact exchange in place of r²SCAN's exchange and correlation they would lie 7.9 eV apart, so screening takes back 3.9 eV. The quasiparticles' weights Z are 0.77 at the top and 0.83 at the bottom.", "Convergence: 64 k-points, with the screening and the empty bands cut off at 100 eV, give an unconverged 3.87 eV. Extrapolating the mesh, from 16 and 64 points, changes that by +0.01 eV. Extrapolating the basis, by runs with harder PAW files and cutoffs of up to 400 eV on a coarser mesh, and by a remainder that is fitted to higher cutoffs in small cells, changes it by +0.15 eV. The numerical error is about ±0.06 eV, mostly from the basis.", "Spin–orbit coupling narrows r²SCAN's gap by 0.20 eV, and with its effect on each edge G₀W₀ would give about 3.83 eV."], "on_the_method": {"caveats": ["The numerical error is about ±0.06 eV, mostly from the basis."], "uncertainty_of_the_calculation": {"band gap": "0.06 eV"}}}, "run_times": {"this_calculation": ["G₀W₀@r²SCAN quasiparticle energies with their ground state, 5 runs (3 atoms): from 5 s (16 k-points, 321 bands, 100 eV screening cutoff) to 17 s (4 k-points, 1,291 bands, 260 eV screening cutoff) on 4 vCPUs (AMD EPYC), summing to 44 s.", "G₀W₀@r²SCAN quasiparticle energies with their ground state (3 atoms, 4 k-points, 2,448 bands, 400 eV screening cutoff): 13 s on 16 vCPUs (AMD EPYC).", "r²SCAN+rVV10 single point with band energies (3 atoms, 4×4×4 k-mesh, bands at 4 k-points): 4 s on 4 vCPUs (AMD EPYC).", "r²SCAN single point, 2 runs (3 atoms): 4 s (4×4×4 k-mesh) and 4 s (7×7×7 k-mesh) on 4 vCPUs (AMD EPYC).", "r²SCAN single point with band energies, 2 runs (3 atoms, 4×4×4 k-mesh): 3 s (bands at 12 k-points) and 4 s (bands at 33 k-points) on 4 vCPUs (AMD EPYC).", "r²SCAN+SOC single point with band energies (3 atoms, 4×4×4 k-mesh, with a search for the band edges over many further k-points): 6 s on 16 vCPUs (Intel Xeon).", "Together these used 9.3 vCPU-minutes."]}}